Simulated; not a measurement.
{"formula": "HoNi4Au", "space_group": "F-43m", "property": "Mössbauer parameters", "of": {"nucleus": "197Au"}, "method": {"name": "r²SCAN", "program": "our DFT code", "known_error": "In our tests on ten salts, and no alloy, its splittings missed the measured ones by 0.4 mm/s on average, and by as much where they were small."}, "notes": ["The parameters are for atoms at rest. They are calculated with harder PAW data than usual. Velocities are for the γ ray of 77.3 keV.", "The hyperfine field rests on the calculated magnetic order, leaves out its orbital and dipolar parts, which can be as large, and isn't given as a value. It has hardly been tested at this nucleus, and may be several times off.", "The line was fitted to shifts from −1.47 to +2.45 mm/s, so one outside that range may be further off.", "The values leave out spin–orbit coupling.", "The remaining notes are on the crystal's structure and ground state.", "Ho is calculated as trivalent, with its 4f electrons held in the core, so their moment and levels are left out. Its PAW file is pslibrary's, regenerated with an added f projector that was set by agreement with VASP.", "The ground state's values with spin–orbit coupling are our DFT code's without it, plus the changes that VASP finds in r²SCAN, since our DFT code can't add it with our PAW files that hold 4f electrons in the core."], "caution": "The crystal's structure or ground state is in some doubt; see the notes after the results.", "values": {"sites": {"Au": {"isomer_shift_mm_per_s": null, "quadrupole_splitting_mm_per_s": 0, "contact_hyperfine_field_T": null}}}, "structure": {"cell": {"a": 6.894}, "sites": [["Ho", "4a", 0, 0, 0], ["Ni", "16e", 0.6241, 0.6241, 0.6241], ["Au", "4c", 0.25, 0.25, 0.25]], "relaxed_in": "r²SCAN", "starting_structure": "a calculated one from the Materials Project"}, "ground_state": {"method": "r²SCAN", "program": "our DFT code", "energy_above_hull_meV_per_atom": 16, "magnetic_order_without_4f_moments": "ferromagnetic"}, "notes_on_the_results": {"notes": ["At Au the isomer shift comes out as +3.03 mm/s.", "At Au the calculation gives a contact hyperfine field of +37.8 T, counted as positive along the crystal's net spin moment.", "By Löwdin's projections, Au's d orbitals hold 9.64 electrons. These counts move charge from anions to cations, so they compare only between sites with like neighbours, and to about 0.03 electron.", "The isomer shift is against a source in Pt, from the density at the nucleus by a straight line that is fitted to the measured shifts of 12 sites. It misses those by nearly a fifth of their range, so the shift isn't given as a value. Any hyperfine field from the 4f moments of Ho is left out.", "The remaining notes are on the crystal's structure and ground state.", "DFT often gives a metal weak moments, outside its 4f shells, that the real one lacks, so this one's may not be real."]}, "run_times": {"this_property": ["Our DFT code, r²SCAN single point with electric field gradients (6 atoms, 17×17×17 k-mesh, spin-polarised, 800 eV cutoff): 48 s on 16 vCPUs (AMD EPYC).", "Our DFT code, r²SCAN single point with electric field gradients (6 atoms, 13×13×13 k-mesh, spin-polarised, 800 eV cutoff): 73 s on 4 vCPUs (AMD EPYC).", "Our DFT code, r²SCAN single point (6 atoms, 10×10×10 k-mesh, spin-polarised): 35 s on 4 vCPUs (AMD EPYC).", "Together these used 20 vCPU-minutes."]}}